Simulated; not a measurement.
{"formula": "Sc2CoRh5B2", "space_group": "P4/mbm", "property": "relaxed structure and formation energy", "method": {"name": "r²SCAN", "program": "dft", "known_error": "On magnetic metals in our tests, it missed measured formation enthalpies by 0.08 eV per atom and volumes by 2% on average. Its competing phases and elements may have used any of our builds. Put on one zero, their energies agreed within 0.13 meV per atom in nine of ten, but about one magnetic run in fifty ended in another state."}, "notes": ["A learned potential took the relaxation's first steps, and DFT finished it. No distortion of lower symmetry was looked for, except any that an order of spins or orbitals brings, so the crystal may be unstable against one.", "The hull is built from a list of measured and predicted phases of these elements, in the same method. Most of those were relaxed by a learned potential and then loosely by DFT, which in a few left the potential's cell as it was.", "In our tests the cohesive energies of 22 transition metals missed by 0.4 eV per atom on average, and a compound carries its elements' errors in proportion.", "The states at the Fermi level are averaged over about 0.1 eV.", "A label such as Rh1 counts that element's sites, in the structure's order.", "Our list of phases has no other structure of this formula, so none was compared.", "r²SCAN puts the magnetic metals Cr, Fe and Co too low in energy beside many of their compounds, so one that has been made can seem unstable, most of all where that element is among its competing phases. In our tests, the formation energies of CoSb, Co₂P, Zr₂Co, HfCo₂, FeGe, FeSi and Cr₃Si lay about 0.1 to 0.2 eV per atom above measured ones, but those of Pt's alloys with Cr or Fe (CrPt₃, FePt, FePt₃ and Fe₃Pt) lay about as far below.", "r²SCAN can give a metal moments that are too large, or that the real one lacks, and can choose the wrong order."], "structure": {"cell": {"a": 9.225, "c": 3.064}, "sites": [["Sc", "4g", 0.1748, 0.6748, 0], ["Co", "2a", 0, 0, 0], ["Rh", "2c", 0, 0.5, 0.5], ["Rh", "8j", 0.0714, 0.2163, 0.5], ["B", "4g", 0.374, 0.874, 0]], "relaxed_in": "r²SCAN", "before_relaxation": {"source": "a calculated one from the Alexandria database", "space_group": "P4/mbm", "cell": {"a": 9.281, "c": 3.081}, "sites": [["Sc", "4g", 0.1754, 0.6754, 0], ["Co", "2a", 0, 0, 0], ["Rh", "2c", 0, 0.5, 0.5], ["Rh", "8j", 0.0711, 0.2162, 0.5], ["B", "4g", 0.3742, 0.8742, 0]]}}, "values": {"formation_energy_eV_per_atom": -0.759, "energy_above_hull_meV_per_atom": 0, "cohesive_energy_eV_per_atom": 6.0, "band_gap_eV": 0.0, "states_at_fermi_level_per_eV_per_atom": 0.49, "unenhanced_sommerfeld_coefficient_mJ_per_K2_per_mol_of_atoms": 1.15, "density_g_per_cm3": 8.72, "volume_Å3_per_atom": 13.04, "magnetic_order": "antiferromagnetic", "kind_of_order_is_decided_in_this_method": true, "net_moment_μB_per_formula_unit": 0.0, "dimensions_of_bonding": 3, "is_polar": false, "nearest_neighbours_Å": {"Rh–B": 2.17, "Co–Rh": 2.6, "Sc–B": 2.6}, "neighbours": {"Sc": "3 B (1 at 2.60 and 2 at 2.81 Å), 10 Rh (2 at 2.75, 4 at 2.82 and 4 at 2.92 Å) and 2 Sc at 3.06 Å", "Co": "8 Rh at 2.60 Å [cube]", "Rh1": "4 B at 2.25 Å, 6 Rh (4 at 2.70 and 2 at 3.06 Å) and 4 Sc at 2.75 Å", "Rh2": "2 B at 2.17 Å (90° apart), 2 Co at 2.60 Å, 6 Rh at 2.70 to 3.06 Å and 4 Sc (2 at 2.82 and 2 at 2.92 Å)", "B": "6 Rh (4 at 2.17 and 2 at 2.25 Å) and 3 Sc (1 at 2.60 and 2 at 2.81 Å)"}, "shortest_distances_of_other_pairs_Å": {"Co–Co": 3.06, "Sc–Co": 3.41}, "lowest_mixture_of_other_formulas": [{"formula": "ScRh3B", "space_group": "Pm-3m", "share_of_atoms": 0.625, "formation_energy_eV_per_atom": -0.801, "structure_is_from": "the Materials Project"}, {"formula": "Sc3Rh5B2", "space_group": "P4/mbm", "share_of_atoms": 0.25, "formation_energy_eV_per_atom": -0.943, "structure_is_from": "the Materials Project"}, {"formula": "Co", "share_of_atoms": 0.075}, {"formula": "CoB", "space_group": "Pnma", "share_of_atoms": 0.05, "formation_energy_eV_per_atom": -0.287, "structure_is_from": "the Materials Project"}], "energy_above_that_mixture_meV_per_atom": -8}, "notes_on_the_results": {"notes": ["The formation energy is relative to hcp Sc (ferromagnetic in r²SCAN, unlike the real metal; the moments lower that metal by about 40 meV per Sc atom), ferromagnetic fcc Co (lower in r²SCAN than its usual form), fcc Rh and α-rhombohedral B."]}, "run_times": {"relaxation_and_ground_state": ["The learned potential PET-OMat, first guess at the structure, which DFT may not use (20 atoms): 8 s on 4 vCPUs (AMD EPYC).", "r²SCAN single point, 4 runs (20 atoms): from 21 s (126 k-points, light settings) to 48 s (128 k-points, spin-polarised, light settings) on 4 vCPUs (Intel Xeon), summing to 2.5 min.", "r²SCAN single point, 16 runs (spin-polarised): from 14 s (20 atoms, 144 k-points, light settings) to 3.8 min (40 atoms, 192 k-points) on 16 vCPUs, summing to 19 min.", "r²SCAN relaxation, 6 runs (spin-polarised): from 14 s (20 atoms, 144 k-points, 5 steps) to 10 min (80 atoms, 96 k-points, 4 steps) on 16 vCPUs, summing to 23 min.", "r²SCAN single point with band energies (80 atoms, 96 k-points, bands at 46 k-points, spin-polarised): 2.8 min on 16 vCPUs (AMD EPYC).", "Together these used 12 vCPU-hours."]}}